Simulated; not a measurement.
{"formula": "Tl2NpF6", "space_group": "Cmcm", "property": "relaxed structure and formation energy", "method": {"name": "r²SCAN+U (U = 1 eV on Np)", "program": "dft", "known_error": "On 18 oxides and halides of Np and Pu in our tests, each left out of the fit of its elements' energies, it missed measured formation enthalpies by 0.04 eV per atom on average, but, partly against estimated enthalpies, it put some halides 0.05 to 0.27 too low."}, "notes": ["A learned potential took the relaxation's first steps, and DFT finished it. No distortion of lower symmetry was looked for, except any that an order of spins or orbitals brings, so the crystal may be unstable against one.", "The values with spin–orbit coupling rest on a further run, with no atom moved and the spins started along c. All the others leave it out.", "The hull is built from a list of measured and predicted phases of these elements, in the same method. Most of those were relaxed by a learned potential and then loosely by DFT, which in a few left the potential's cell as it was.", "The energies of the metals with a U, and of O₂, F₂ and Cl₂, each have a shift that is fitted to measured formation enthalpies.", "In our tests on halides, partly against estimated enthalpies, the method favoured trivalent Np too much, by up to 0.25 eV per atom, which bears on the energy above the hull.", "A label such as F1 counts that element's sites, in the structure's order.", "The formation energy is relative to hcp Tl, Np's fitted energy and F₂'s fitted energy.", "Our list of phases has no other structure of this formula, so none was compared.", "The relaxed crystal is itself among the listed phases, one from the Materials Project.", "The moments on neptunium are the spins alone, without the orbital moment, which opposes the spin and is usually as large or larger. The real moments on neptunium, and their order, may be quite different, or they may vanish.", "Neptunium has no stable isotope, so this crystal is radioactive.", "The formation energy isn't corrected for spin–orbit coupling.", "In our tests on NpO₂ and PuO₂, the gap in r²SCAN+U was 0.9 to 1.4 eV too narrow (against the measured gaps in McCleskey et al., J. Appl. Phys. 113, 013515, 2013).", "With spin–orbit coupling a gap in r²SCAN+U is usually too narrow, so it needn't be nearer the real one than the gap without.", "r²SCAN+U can choose the wrong magnetic order, or give one to a crystal that really has none."], "caution": "Some of these results are doubtful; see the notes after them.", "structure": {"cell": {"a": 6.996, "b": 11.983, "c": 7.488}, "sites": [["Tl", "8f", 0, 0.1542, 0.0033], ["Np", "4c", 0, 0.447, 0.25], ["F", "8f", 0, 0.3974, 0.5415], ["F", "8g", 0.1932, 0.2991, 0.25], ["F", "8g", 0.2087, 0.02, 0.25]], "relaxed_in": "r²SCAN+U (U = 1 eV on Np)", "before_relaxation": {"source": "a calculated one from the Materials Project", "space_group": "Cmcm", "cell": {"a": 6.982, "b": 11.94, "c": 7.448}, "sites": [["Tl", "8f", 0, 0.1529, 0.0022], ["Np", "4c", 0, 0.4459, 0.25], ["F", "8f", 0, 0.3972, 0.5424], ["F", "8g", 0.1933, 0.2977, 0.25], ["F", "8g", 0.2081, 0.0188, 0.25]]}}, "values": {"formation_energy_eV_per_atom": -3.092, "energy_above_hull_meV_per_atom": 0, "band_gap_eV": 2.45, "gap_is_direct": false, "least_direct_gap_eV": 2.47, "density_g_per_cm3": 8.04, "volume_Å3_per_atom": 17.44, "magnetic_order": "ferromagnetic", "kind_of_order_is_decided_in_this_method": false, "net_moment_μB_per_formula_unit": 3.0, "band_gap_with_spin_orbit_eV": 2.28, "dimensions_of_bonding": 3, "is_polar": false, "nearest_neighbours_Å": {"Np–F": 2.22, "Tl–F": 2.85}, "neighbours": {"Tl": "9 F at 2.85 to 3.18 Å [2 more F at 3.56 Å]", "Np": "8 F at 2.22 to 2.43 Å [NpF₈ triangular dodecahedron]", "F1": "2 Np at 2.26 and 2.43 Å (115° apart) and 1 Tl at 2.93 Å", "F2": "1 Np at 2.23 Å and 4 Tl (2 at 2.87 and 2 at 2.92 Å)", "F3": "1 Np at 2.22 Å and 4 Tl (2 at 2.85 and 2 at 3.18 Å)"}, "shortest_distances_of_other_pairs_Å": {"Tl–Tl": 3.69, "Np–Np": 3.95, "Tl–Np": 3.97}, "lowest_mixture_of_other_formulas": [{"formula": "TlNpF5", "space_group": "P2_1/c", "share_of_atoms": 0.778, "formation_energy_eV_per_atom": -3.431, "structure_is_by_analogy": true}, {"formula": "TlF", "space_group": "Pbcm", "share_of_atoms": 0.222, "formation_energy_eV_per_atom": -1.893, "structure_is_from": "the Materials Project"}], "energy_above_that_mixture_meV_per_atom": -3}, "notes_on_the_results": {"notes": ["The lowest orders that were compared lie within 1 meV per magnetic atom of each other, so in this method the crystal would order only below about 10 K, if at all, unless other pairs of spins couple more strongly.", "Through its 9 F, Tl shares faces with 3 Tl and 1 Np, edges with 4 Tl and 2 Np, and corners with 4 Tl and 3 Np. Through its 8 F, Np shares faces with 2 Tl, edges with 4 Tl and 2 Np, and corners with 6 Tl.", "The magnetic order is undecided, since the lowest states are too close to rank with confidence.", "Occupations of the f shells' natural orbitals, out of 1 for each spin, with U = 1 eV on Np: Np, majority 1.00, 0.99 × 2, 0.10, 0.08 × 2, 0.03 and minority 0.08, 0.06 × 2, 0.04, 0.03 × 3. These 5f orbitals are found without spin–orbit coupling, which would mix them, so the real states are combinations of them.", "The electrons with a U may settle in several states, and this is the lowest that a search found in this cell.", "The band gap is indirect, from Γ to the zone-boundary point k = (0, 1, 0). Both edges of the gap belong to the majority spin. The least direct gap within one spin lies at Γ. Here k is in the reciprocal axes of the conventional cell."]}, "run_times": {"relaxation_and_ground_state": ["r²SCAN+U single point, 13 runs: from 25 s (18 atoms, 16 k-points, spin-polarised, light settings) to 1.7 min (18 atoms, 36 k-points, spin-polarised) on 4 vCPUs (Intel Xeon), summing to 12 min.", "r²SCAN+U single point, 5 runs (36 atoms, spin-polarised, light settings): from 28 s (12 k-points) to 55 s (16 k-points) on 16 vCPUs (Intel Xeon), summing to 3.2 min.", "r²SCAN+U search for the lowest filling of the orbitals, 2 runs (18 atoms, spin-polarised, light settings): 25 s (12 k-points) and 4.0 min (8 k-points) on 4 vCPUs (Intel Xeon).", "r²SCAN+U relaxation, 4 runs (spin-polarised): from 90 s (18 atoms, 128 k-points, 2 steps) to 5.6 min (36 atoms, 90 k-points, 2 steps) on 16 vCPUs (Intel Xeon), summing to 12 min.", "r²SCAN+U single point with band energies, 2 runs (18 atoms, 180 k-points, spin-polarised): 34 s (bands at 22 k-points) and 83 s (bands at 56 k-points) on 16 vCPUs (Intel Xeon).", "r²SCAN+U single point with band energies (18 atoms, 3×3×3 k-mesh, bands at 13 k-points, spin-polarised): 95 s on 4 vCPUs (Intel Xeon).", "r²SCAN+U+SOC single point with band energies, 2 runs (18 atoms, 3×3×3 k-mesh): 80 s (bands at 13 k-points) and 5.8 min (with a search for the band edges over many further k-points) on 16 vCPUs.", "Together these used 7.5 vCPU-hours."]}}